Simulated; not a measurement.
{"formula": "C16H22N4NiO10S2", "space_group": "P-1", "property": "Bader charges", "method": {"name": "r²SCAN+rVV10, with Bader's analysis of the density", "program": "our DFT code", "known_error": "In our tests on over 100 crystals, our DFT code's and VASP's mean charges of an element differed by 0.01 e in the median, and by about 0.3 e at most, in perchlorates, where our DFT code's match a calculation with all the electrons."}, "notes": ["Sites are numbered by element in the order of the structure's list, and are given only where an element's atoms differ by 0.05 e or more.", "A Bader charge is not an oxidation state: in a salt it's usually smaller, and in an alloy it also counts how the atoms share the space.", "Our own script averages the atoms' charges, and gives any maximum of the density on a bond between two like atoms of a non-metal or metalloid to those atoms.", "The remaining notes are on the crystal's structure and ground state.", "Without a U, the gap in r²SCAN+rVV10 of a compound with moments on an open d shell can be several times too narrow.", "r²SCAN+rVV10 can choose the wrong magnetic order, or give one to a crystal that really has none."], "caution": "The crystal's structure or ground state is in some doubt; see the notes after the results.", "structure": {"cell": {"a": 8.233, "b": 8.507, "c": 9.055, "alpha": 107.15, "beta": 102.87, "gamma": 111.88}, "sites": [["N", "2i", 0.2243, 0.9522, 0.0669], ["N", "2i", 0.4029, 0.8159, 0.0452], ["H", "2i", 0.0554, 0.7727, 0.2597], ["H", "2i", 0.0879, 0.0265, 0.7455], ["H", "2i", 0.1173, 0.1388, 0.341], ["H", "2i", 0.1504, 0.7248, 0.8402], ["H", "2i", 0.1993, 0.2952, 0.9698], ["H", "2i", 0.2987, 0.3417, 0.1504], ["H", "2i", 0.3355, 0.7262, 0.3396], ["H", "2i", 0.3526, 0.5443, 0.5003], ["H", "2i", 0.3945, 0.1533, 0.3207], ["H", "2i", 0.3818, 0.0185, 0.709], ["H", "2i", 0.4507, 0.729, 0.9907], ["Ni", "1a", 0, 0, 0], ["C", "2i", 0.0611, 0.6934, 0.3331], ["C", "2i", 0.0817, 0.4871, 0.5224], ["C", "2i", 0.0865, 0.3828, 0.6196], ["C", "2i", 0.2201, 0.6666, 0.3781], ["C", "2i", 0.2452, 0.8183, 0.9669], ["C", "2i", 0.2297, 0.565, 0.4692], ["C", "2i", 0.3761, 0.0387, 0.2156], ["C", "2i", 0.4887, 0.9554, 0.2035], ["O", "2i", -0.0011, 0.9209, 0.7571], ["O", "2i", 0.1719, 0.2828, 0.0665], ["O", "2i", 0.2562, 0.2508, 0.7886], ["O", "2i", 0.3133, 0.2565, 0.5377], ["O", "2i", 0.4465, 0.5462, 0.7857], ["S", "2i", 0.2907, 0.3569, 0.6867]], "relaxed_in": "r²SCAN+rVV10", "starting_structure": "a measured one from the Crystallography Open Database"}, "values": {"mean_charges_e": {"N": -1.33, "H": 0.33, "Ni": 1.34, "C": 0.2, "O": -1.34, "S": 3.39}, "charges_of_unlike_sites_e": {"H1": 0.09, "H2": 0.63, "H3": 0.63, "H4": 0.14, "H5": 0.62, "H6": 0.63, "H7": 0.09, "H8": 0.09, "H9": 0.11, "H10": 0.12, "H11": 0.51, "C1": -0.01, "C2": 0.0, "C3": -0.21, "C4": -0.01, "C5": 1.09, "C6": -0.02, "C7": 0.42, "C8": 0.37, "O1": -1.24, "O2": -1.22, "O3": -1.42, "O4": -1.41, "O5": -1.41}, "mean_basin_volumes_Å3": {"N": 13.6, "H": 4.2, "Ni": 9.1, "C": 10.6, "O": 17.3, "S": 5.1}}, "ground_state": {"method": "r²SCAN+rVV10", "program": "our DFT code", "energy_above_hull_meV_per_atom": 183, "magnetic_order": "ferromagnetic", "kind_of_order_is_decided_in_this_method": false}, "notes_on_the_results": {"notes": ["The basins leave out 3% of the cell, where the density is under 0.001 electrons per bohr³.", "The remaining notes are on the crystal's structure and ground state.", "Its volume ends 6% smaller than in the measured structure from which it began. The calculation leaves out thermal and zero-point expansion.", "The magnetic order is undecided, since the lowest states are too close to rank with confidence. The spins lie 8.2 Å or more apart and hardly couple, so they would be paramagnetic at all but the lowest temperatures."]}, "run_times": {"this_property": ["Our DFT code, r²SCAN+rVV10 single point with Bader charges (55 atoms, 80 k-points, spin-polarised): 99 s on 16 vCPUs (AMD EPYC)."]}}